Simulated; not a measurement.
{"formula": "Ba4Zn3Si", "space_group": "Pmm2", "property": "electric field gradients and quadrupole couplings", "method": {"name": "r²SCAN", "program": "dft", "known_error": "In our tests on 74 crystals, none a known magnet or with a U, 83 quadrupole couplings lay typically 10% from the measured ones, but small ones can be far off, and in four salts with nearly degenerate d orbitals Fe's Mössbauer splittings were mostly 1.6 to 3 times too large."}, "notes": ["The gradients are for atoms at rest. Vzz is the tensor's principal value of largest size. A coupling is the size of eQVzz/h, for the isotope's tabulated quadrupole moment Q (Stone, IAEA, INDC(NDS)-0833, 2021). A site's number counts its element's sites in the structure's order.", "The gradients are those of the magnetic state, whose order, uneven filling of the orbitals or slight distortion can give a site a gradient or an asymmetry that the structure's symmetry forbids. Where it makes a site's atoms differ, the largest is given. An NQR line leaves out the hyperfine field of that order, which would split it.", "The remaining notes are on the crystal's structure and ground state.", "r²SCAN can give a metal moments that are too large, or that the real one lacks, and can choose the wrong order."], "caution": "Some of these results are doubtful; see the notes after them.", "values": {"sites": {"Ba1": {"Vzz_1e21_V_per_m2": 4.93, "asymmetry": 0.94, "isotope": "137Ba", "quadrupole_coupling_size_MHz": 28.1, "highest_NQR_line_MHz": 16.0}, "Ba2": {"Vzz_1e21_V_per_m2": -10.5, "asymmetry": 0.32, "isotope": "137Ba", "quadrupole_coupling_size_MHz": 59.8, "highest_NQR_line_MHz": 30.4}, "Ba3": {"Vzz_1e21_V_per_m2": -2.5, "asymmetry": 0.62, "isotope": "137Ba", "quadrupole_coupling_size_MHz": 14.3, "highest_NQR_line_MHz": 7.59}, "Ba4": {"Vzz_1e21_V_per_m2": 7.71, "asymmetry": 0.83, "isotope": "137Ba", "quadrupole_coupling_size_MHz": 44.0, "highest_NQR_line_MHz": 24.4}, "Zn1": {"Vzz_1e21_V_per_m2": -3.65, "asymmetry": 0.44, "Vzz_axis": "along a", "isotope": "67Zn", "quadrupole_coupling_size_MHz": 10.8, "highest_NQR_line_MHz": 3.12}, "Zn2": {"Vzz_1e21_V_per_m2": -6.26, "asymmetry": 0.1, "Vzz_axis": "along a", "isotope": "67Zn", "quadrupole_coupling_size_MHz": 18.5, "highest_NQR_line_MHz": 5.53}, "Zn3": {"Vzz_1e21_V_per_m2": -4.12, "asymmetry": 0.57, "Vzz_axis": "along a", "isotope": "67Zn", "quadrupole_coupling_size_MHz": 12.1, "highest_NQR_line_MHz": 3.45}, "Si": {"Vzz_1e21_V_per_m2": -1.96, "asymmetry": 0.72}}}, "structure": {"cell": {"a": 4.535, "b": 5.306, "c": 11.237}, "sites": [["Ba", "1a", 0, 0, 0], ["Ba", "1b", 0, 0.5, 0.5033], ["Ba", "1c", 0.5, 0, 0.7075], ["Ba", "1d", 0.5, 0.5, 0.2039], ["Zn", "1a", 0, 0, 0.3096], ["Zn", "1b", 0, 0.5, 0.8129], ["Zn", "1c", 0.5, 0, 0.3969], ["Si", "1d", 0.5, 0.5, 0.9028]], "relaxed_in": "r²SCAN", "starting_structure": "a calculated one from the Alexandria database"}, "ground_state": {"method": "r²SCAN", "program": "dft", "energy_above_hull_meV_per_atom": 52, "magnetic_order": "ferromagnetic", "kind_of_order_is_decided_in_this_method": false}, "notes_on_the_results": {"notes": ["At Ba1, Ba2, Ba3, Ba4 and Si, a coarser mesh of k-points may change the gradient by up to a quarter, or by 0.04 × 10²¹ V/m² where it is small.", "Where the asymmetry is near 1, Vzz's sign and axis say little.", "The remaining notes are on the crystal's structure and ground state.", "The magnetic order is undecided, since no order with opposed spins was tried."]}, "run_times": {"this_property": ["r²SCAN single point with electric field gradients, 2 runs (8 atoms, spin-polarised): 91 s (720 k-points) and 2.1 min (1,430 k-points) on 16 vCPUs (AMD EPYC)."]}}